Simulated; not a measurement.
{"formula": "Cr3Mn", "space_group": "P4/mmm", "property": "Bader charges", "method": {"name": "r²SCAN, with Bader's analysis of the density", "program": "our DFT code", "known_error": "In our tests on over 100 crystals, our DFT code's and VASP's mean charges of an element differed by 0.01 e in the median, and by about 0.3 e at most, in perchlorates, where our DFT code's match a calculation with all the electrons."}, "notes": ["Sites are numbered by element in the order of the structure's list, and are given only where an element's atoms differ by 0.05 e or more.", "A Bader charge is not an oxidation state: in a salt it's usually smaller, and in an alloy it also counts how the atoms share the space.", "Our own script averages the atoms' charges, and gives any maximum of the density on a bond between two like atoms of a non-metal or metalloid to those atoms.", "Electrons between the atoms, as in an electride, count as an atom's unless the density has a maximum there.", "The remaining notes are on the crystal's structure and ground state.", "r²SCAN puts the magnetic metals Cr, Fe and Co too low in energy beside many of their compounds, so one that has been made can seem unstable, most of all where that element is among its competing phases.", "r²SCAN can give a metal moments that are too large, or that the real one lacks, and can choose the wrong order.", "r²SCAN's large moments on Cr made several metals' volumes over 5% too large in our tests."], "structure": {"cell": {"a": 4.253, "c": 2.985}, "sites": [["Cr", "1a", 0, 0, 0], ["Cr", "2e", 0, 0.5, 0.5], ["Mn", "1c", 0.5, 0.5, 0]], "relaxed_in": "r²SCAN", "starting_structure": "a calculated one from the Alexandria database"}, "values": {"mean_charges_e": {"Cr": 0.04, "Mn": -0.12}, "charges_of_unlike_sites_e": {"Cr1": 0.0, "Cr2": 0.06}, "mean_basin_volumes_Å3": {"Cr": 13.4, "Mn": 13.7}}, "ground_state": {"method": "r²SCAN", "program": "our DFT code", "energy_above_hull_meV_per_atom": 29, "magnetic_order": "ferrimagnetic"}, "run_times": {"this_property": ["Our DFT code, r²SCAN single point with Bader charges (4 atoms, 3,872 k-points, spin-polarised): 2.6 min on 4 vCPUs (Intel Xeon)."]}}